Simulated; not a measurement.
{"formula": "CsSbH2Br8", "space_group": "P-1", "property": "electric field gradients and quadrupole couplings", "method": {"name": "r²SCAN+rVV10", "program": "dft", "known_error": "In our tests on 74 crystals, 83 quadrupole couplings of various elements lay typically 10% from the measured ones, and within 25% four times in five, though small ones can be far off."}, "notes": ["The gradients are for atoms at rest. Vzz is the tensor's principal value of largest size. A coupling is the size of eQVzz/h, for the isotope's tabulated quadrupole moment Q (Stone, IAEA, INDC(NDS)-0833, 2021). A site's number counts its element's sites in the structure's order.", "Spin–orbit coupling is left out, which can move the gradients at and beside Sb. In our tests it moved some heavy elements' by next to nothing, and Bi's in Bi₂Se₃ by over half.", "Our tests had no ²H.", "The remaining notes are on the crystal's structure and ground state.", "The gap of a halide in r²SCAN+rVV10 is typically 25 to 35% too narrow, by our tests."], "structure": {"cell": {"a": 6.689, "b": 6.887, "c": 9.798, "alpha": 72.55, "beta": 79, "gamma": 64.55}, "sites": [["Cs", "1a", 0, 0, 0], ["Sb", "1b", 0, 0, 0.5], ["H", "2i", 0.297, 0.2673, 0.2163], ["Br", "2i", 0.2232, 0.2392, 0.458], ["Br", "2i", 0.2289, 0.7267, 0.7144], ["Br", "2i", 0.2892, 0.765, 0.3345], ["Br", "2i", 0.3285, 0.3157, 0.06]], "relaxed_in": "r²SCAN+rVV10", "starting_structure": "a calculated one from the Alexandria database"}, "values": {"sites": {"Cs": {"Vzz_1e21_V_per_m2": -6.96, "asymmetry": 0.65, "isotope": "133Cs", "quadrupole_coupling_size_MHz": 0.578, "highest_NQR_line_MHz": 0.118}, "Sb": {"Vzz_1e21_V_per_m2": -2.38, "asymmetry": 0.54, "isotope": "121Sb", "quadrupole_coupling_size_MHz": 31.2, "highest_NQR_line_MHz": 8.91}, "H": {"Vzz_1e21_V_per_m2": 1.51, "asymmetry": 0.02, "isotope": "2H", "quadrupole_coupling_size_MHz": 0.105, "highest_NQR_line_MHz": 0.079}, "Br1": {"Vzz_1e21_V_per_m2": 54.6, "asymmetry": 0.32, "Vzz_axis": "at 83° to the line to its nearest atom, an H", "isotope": "79Br", "quadrupole_coupling_size_MHz": 407, "highest_NQR_line_MHz": 207}, "Br2": {"Vzz_1e21_V_per_m2": 52.1, "asymmetry": 0.06, "Vzz_axis": "towards a neighbouring Sb", "isotope": "79Br", "quadrupole_coupling_size_MHz": 389, "highest_NQR_line_MHz": 194}, "Br3": {"Vzz_1e21_V_per_m2": 53.5, "asymmetry": 0.03, "Vzz_axis": "towards a neighbouring Sb", "isotope": "79Br", "quadrupole_coupling_size_MHz": 399, "highest_NQR_line_MHz": 200}, "Br4": {"Vzz_1e21_V_per_m2": 58.0, "asymmetry": 0.03, "Vzz_axis": "towards a neighbouring H", "isotope": "79Br", "quadrupole_coupling_size_MHz": 433, "highest_NQR_line_MHz": 216}}}, "ground_state": {"method": "r²SCAN+rVV10", "program": "dft", "energy_above_hull_meV_per_atom": 36, "magnetic_order": "none"}, "notes_on_the_results": {"notes": ["By Löwdin's projections, Br1's p orbital along the axis of Vzz holds 1.43 electrons, and the two across it 1.92 each on average; Br3's p orbital along the axis of Vzz holds 1.45 electrons, and the two across it 1.93 each on average; Br4's p orbital along the axis of Vzz holds 1.35 electrons, and the two across it 1.94 each on average. These counts move charge from anions to cations, so they compare only between sites with like neighbours, and to about 0.03 electron. In our tests such counts followed large changes of a gradient, but not always those of about 10%."]}, "run_times": {"this_property": ["r²SCAN+rVV10 single point with electric field gradients (12 atoms, 120 k-points): 13 s on 16 vCPUs (Intel Xeon).", "r²SCAN+rVV10 single point (12 atoms, 120 k-points): 15 s on 16 vCPUs (Intel Xeon).", "Together these used 7.5 vCPU-minutes."]}}